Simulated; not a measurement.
{"formula": "Ca4PdGa3", "space_group": "Pmm2", "property": "surface energy and work function", "of": {"face": "(0 0 1)", "terminations": ["Ca, with Ga at 0.90 Å and Pd at 2.20 Å beneath it as cut", "Ca, with Ga at 0.85 Å, Ga at 2.38 Å, Ca at 3.25 Å and Ca at 5.59 Å beneath it as cut"]}, "method": {"name": "r²SCAN on a slab", "program": "dft", "known_error": "In our r²SCAN tests, work functions were 0.2 eV too low on average and up to 0.7 (37 faces of 16 crystals), and five elements' mean surface energies within 21% of measurement; compounds' are untested."}, "notes": ["The surface stress is rough: in our test on one face of a metal, it went from 0.8 to 1.9 N/m with the mesh and the thickness.", "The slab's two sides differ, so its energy and stress are their means, and any pair of numbers is in the order of the terminations.", "The slab is bare and stoichiometric. A learned potential (PET-OMat) chose its cut and starting positions, from which r²SCAN relaxed it, with its middle held. A reconstruction may have been missed, and no other thickness was tried."], "values": {"mean_surface_energy_J_per_m2": 0.53, "work_function_eV": [2.41, 2.78], "mean_tensile_surface_stress_averaged_over_directions_N_per_m": 0.6, "outer_atoms_move_out_from_slab_middle_A": [{"Ca": -0.08}, {"Ca": -0.01}]}, "structure": {"cell": {"a": 4.231, "b": 4.333, "c": 11.168}, "sites": [["Ca", "1a", 0, 0, 0], ["Ca", "1b", 0, 0.5, 0.2911], ["Ca", "1c", 0.5, 0, 0.5081], ["Ca", "1d", 0.5, 0.5, 0.7905], ["Pd", "1a", 0, 0, 0.7046], ["Ga", "1b", 0, 0.5, 0.5888], ["Ga", "1c", 0.5, 0, 0.2153], ["Ga", "1d", 0.5, 0.5, 0.0783]], "relaxed_in": "r²SCAN", "starting_structure": "a calculated one from the Alexandria database", "slab": {"atoms": 8, "thickness_A": 11.2, "surface_cell": {"a": 4.23, "b": 4.33, "gamma": 90.0}}}, "ground_state": {"method": "r²SCAN", "program": "dft", "energy_above_hull_meV_per_atom": 26, "magnetic_order": "none"}, "notes_on_the_results": {"notes": ["The cut breaks 21.8 Ca–Ca (3.88 Å) and 10.9 Ca–Ga (3.27 to 3.32 Å) bonds per nm², for the two new faces together.", "Another cut of this face gives 0.52 J/m², as the mean of its two sides."]}, "run_times": {"this_property": ["The learned potential PET-OMat, first guess at the structure, which DFT may not use (8 atoms): 8 s on 4 vCPUs (AMD EPYC).", "The learned potential PET-OMat, screening and relaxations of candidate slabs, 3 runs (at most 112 atoms): from 24 s (1 face) to 3.2 min (12 faces) on 16 vCPUs (AMD EPYC), summing to 4.2 min.", "r²SCAN relaxation in a fixed cell, 4 runs (cell with vacuum): from 14 s (8 atoms, 81 k-points, 4 steps) to 2.0 min (24 atoms, 36 k-points, 6 steps) on 16 vCPUs (Intel Xeon), summing to 4.0 min.", "r²SCAN single point, 2 runs (8 atoms, 169 k-points, cell with vacuum): 39 to 43 s each on 4 vCPUs (Intel Xeon).", "r²SCAN single point, 5 runs: from 21 s (8 atoms, 1,040 k-points) to 82 s (24 atoms, 65 k-points, cell with vacuum) on 16 vCPUs (Intel Xeon), summing to 3.6 min.", "Together these used 3.3 vCPU-hours.", "These runs were for 4 cuts of its faces together."]}}